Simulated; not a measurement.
{"formula": "Lu2SiO5", "space_group": "P2_1/c", "property": "shifts of the vibrations at Γ with pressure", "method": {"name": "harmonic modes at Γ, from force constants by perturbation theory in r²SCAN, in cells with 2% less and more volume, with the shape and atoms relaxed", "program": "The DFT code, with our own scripts for the modes and their slopes", "known_error": "In our tests on 14 insulators without moments, half of 62 measured slopes, all under 10 cm⁻¹ per GPa, were met within 0.4, and nine in ten within 1.1."}, "notes": ["A Grüneisen parameter is −d ln ν/d ln V, and a slope is that times the frequency over the bulk modulus, both at zero pressure and 0 K.", "In our tests, two codes' Grüneisen parameters differed by up to 0.15 for lines above 170 cm⁻¹, and mostly by up to 0.4 for those from 90 to 150, and none under 90 was compared. For a line near 90 cm⁻¹ that pressure softens fast, they were −5.9 and −4.4.", "Polar modes are taken at their transverse frequencies.", "The cell's angles change too, so the axes' changes needn't add up to the volume's.", "The remaining notes are on the crystal's structure and ground state.", "A real form can lie above another if it is made at high pressure or temperature. DFT can also misrank two forms, as r²SCAN puts rutile above anatase, and hcp Co above bcc.", "The gap in r²SCAN is typically 20 to 30% too narrow, by our tests."], "caution": "The crystal's structure or ground state is in some doubt; see the notes after the results.", "values": {"highest_mode_slope_cm-1_per_GPa": 11.5, "highest_mode_gruneisen_parameter": 1.2, "least_gruneisen_parameter_of_modes_from_50_cm-1": null, "modes": [{"frequency_cm-1": 68, "symmetry": "Ag", "allowed_in": "Raman", "gruneisen_parameter": null, "slope_cm-1_per_GPa": null, "kinetic_energy_and_motion": "Lu 84%"}, {"frequency_cm-1": 75, "symmetry": "Bg", "allowed_in": "Raman", "gruneisen_parameter": null, "slope_cm-1_per_GPa": null, "kinetic_energy_and_motion": "Lu 81%"}, {"frequency_cm-1": 81, "symmetry": "Au", "allowed_in": "infrared", "gruneisen_parameter": null, "slope_cm-1_per_GPa": null, "kinetic_energy_and_motion": "Lu 92%"}, {"frequency_cm-1": 87, "symmetry": "Bu", "allowed_in": "infrared", "gruneisen_parameter": 1.4, "slope_cm-1_per_GPa": 1.2, "kinetic_energy_and_motion": "Lu 91%"}, {"frequency_cm-1": 88, "symmetry": "Ag", "allowed_in": "Raman", "gruneisen_parameter": -0.6, "slope_cm-1_per_GPa": -0.5, "kinetic_energy_and_motion": "Lu 97%"}, {"frequency_cm-1": 92, "symmetry": "Bg", "allowed_in": "Raman", "gruneisen_parameter": 0.8, "slope_cm-1_per_GPa": 0.7, "kinetic_energy_and_motion": "Lu 82%"}, {"frequency_cm-1": 93, "symmetry": "Au", "allowed_in": "infrared", "gruneisen_parameter": 0.6, "slope_cm-1_per_GPa": 0.5, "kinetic_energy_and_motion": "Lu 93%"}, {"frequency_cm-1": 97, "symmetry": "Ag", "allowed_in": "Raman", "gruneisen_parameter": 1.4, "slope_cm-1_per_GPa": 1.3, "kinetic_energy_and_motion": "Lu 92%"}, {"frequency_cm-1": 114, "symmetry": "Bu", "allowed_in": "infrared", "gruneisen_parameter": -0.1, "slope_cm-1_per_GPa": -0.1, "kinetic_energy_and_motion": "Lu 94%"}, {"frequency_cm-1": 116, "symmetry": "Au", "allowed_in": "infrared", "gruneisen_parameter": 0.2, "slope_cm-1_per_GPa": 0.2, "kinetic_energy_and_motion": "Lu 93%"}, {"frequency_cm-1": 118, "symmetry": "Ag", "allowed_in": "Raman", "gruneisen_parameter": 0.8, "slope_cm-1_per_GPa": 0.9, "kinetic_energy_and_motion": "Lu 98%"}, {"frequency_cm-1": 124, "symmetry": "Bg", "allowed_in": "Raman", "gruneisen_parameter": -3.3, "slope_cm-1_per_GPa": -3.8, "kinetic_energy_and_motion": "Lu 92%"}, {"frequency_cm-1": 128, "symmetry": "Au", "allowed_in": "infrared", "gruneisen_parameter": -1.0, "slope_cm-1_per_GPa": -1.2, "kinetic_energy_and_motion": "Lu 93%"}, {"frequency_cm-1": 132, "symmetry": "Bg", "allowed_in": "Raman", "gruneisen_parameter": 0.9, "slope_cm-1_per_GPa": 1.2, "kinetic_energy_and_motion": "Lu 55%, O 36%"}, {"frequency_cm-1": 140, "symmetry": "Ag", "allowed_in": "Raman", "gruneisen_parameter": 0.1, "slope_cm-1_per_GPa": 0.1, "kinetic_energy_and_motion": "Lu 91%"}, {"frequency_cm-1": 150, "symmetry": "Ag", "allowed_in": "Raman", "gruneisen_parameter": -1.2, "slope_cm-1_per_GPa": -1.7, "kinetic_energy_and_motion": "Lu 73%, O 25%"}, {"frequency_cm-1": 156, "symmetry": "Au", "allowed_in": "infrared", "gruneisen_parameter": 0.3, "slope_cm-1_per_GPa": 0.4, "kinetic_energy_and_motion": "Lu 83%"}, {"frequency_cm-1": 161, "symmetry": "Bg", "allowed_in": "Raman", "gruneisen_parameter": 0.8, "slope_cm-1_per_GPa": 1.2, "kinetic_energy_and_motion": "Lu 82%"}, {"frequency_cm-1": 163, "symmetry": "Bu", "allowed_in": "infrared", "gruneisen_parameter": 0.8, "slope_cm-1_per_GPa": 1.3, "kinetic_energy_and_motion": "Lu 87%"}, {"frequency_cm-1": 179, "symmetry": "Bg", "allowed_in": "Raman", "gruneisen_parameter": -0.91, "slope_cm-1_per_GPa": -1.5, "kinetic_energy_and_motion": "Lu 66%, O 32%"}, {"frequency_cm-1": 191, "symmetry": "Bu", "allowed_in": "infrared", "gruneisen_parameter": null, "slope_cm-1_per_GPa": null, "kinetic_energy_and_motion": "O 67%, Lu 25%"}, {"frequency_cm-1": 194, "symmetry": "Au", "allowed_in": "infrared", "gruneisen_parameter": -1.35, "slope_cm-1_per_GPa": -2.5, "kinetic_energy_and_motion": "O 84%; turns SiO₄ groups"}, {"frequency_cm-1": 194, "symmetry": "Bu", "allowed_in": "infrared", "gruneisen_parameter": 0.57, "slope_cm-1_per_GPa": 1.0, "kinetic_energy_and_motion": "Lu 77%, O 19%"}, {"frequency_cm-1": 194, "symmetry": "Ag", "allowed_in": "Raman", "gruneisen_parameter": 2.87, "slope_cm-1_per_GPa": 5.3, "kinetic_energy_and_motion": "O 72%, Lu 19%; turns SiO₄ groups"}, {"frequency_cm-1": 207, "symmetry": "Au", "allowed_in": "infrared", "gruneisen_parameter": 2.55, "slope_cm-1_per_GPa": 5.0, "kinetic_energy_and_motion": "O 75%, Si 16%; stretches Lu–O"}, {"frequency_cm-1": 218, "symmetry": "Bu", "allowed_in": "infrared", "gruneisen_parameter": 0.82, "slope_cm-1_per_GPa": 1.7, "kinetic_energy_and_motion": "O 55%, Lu 33%"}, {"frequency_cm-1": 218, "symmetry": "Bg", "allowed_in": "Raman", "gruneisen_parameter": -0.43, "slope_cm-1_per_GPa": -0.9, "kinetic_energy_and_motion": "O 63%, Lu 32%"}, {"frequency_cm-1": 220, "symmetry": "Ag", "allowed_in": "Raman", "gruneisen_parameter": -0.62, "slope_cm-1_per_GPa": -1.3, "kinetic_energy_and_motion": "O 66%, Lu 20%"}, {"frequency_cm-1": 225, "symmetry": "Bg", "allowed_in": "Raman", "gruneisen_parameter": 1.34, "slope_cm-1_per_GPa": 2.9, "kinetic_energy_and_motion": "O 46%, Lu 41%"}, {"frequency_cm-1": 238, "symmetry": "Bg", "allowed_in": "Raman", "gruneisen_parameter": -0.22, "slope_cm-1_per_GPa": -0.5, "kinetic_energy_and_motion": "O 58%, Lu 32%"}, {"frequency_cm-1": 243, "symmetry": "Au", "allowed_in": "infrared", "gruneisen_parameter": 1.57, "slope_cm-1_per_GPa": 3.6, "kinetic_energy_and_motion": "O 69%, Si 20%; shifts SiO₄ groups"}, {"frequency_cm-1": 246, "symmetry": "Bu", "allowed_in": "infrared", "gruneisen_parameter": 1.04, "slope_cm-1_per_GPa": 2.4, "kinetic_energy_and_motion": "O 80%"}, {"frequency_cm-1": 248, "symmetry": "Au", "allowed_in": "infrared", "gruneisen_parameter": -0.23, "slope_cm-1_per_GPa": -0.5, "kinetic_energy_and_motion": "O 72%, Lu 16%; shifts SiO₄ groups"}, {"frequency_cm-1": 263, "symmetry": "Bu", "allowed_in": "infrared", "gruneisen_parameter": -0.1, "slope_cm-1_per_GPa": -0.2, "kinetic_energy_and_motion": "O 82%; stretches Lu–O"}, {"frequency_cm-1": 265, "symmetry": "Ag", "allowed_in": "Raman", "gruneisen_parameter": 0.26, "slope_cm-1_per_GPa": 0.7, "kinetic_energy_and_motion": "O 78%; stretches Lu–O"}, {"frequency_cm-1": 278, "symmetry": "Bg", "allowed_in": "Raman", "gruneisen_parameter": 1.38, "slope_cm-1_per_GPa": 3.6, "kinetic_energy_and_motion": "O 72%, Lu 16%"}, {"frequency_cm-1": 280, "symmetry": "Ag", "allowed_in": "Raman", "gruneisen_parameter": 1.8, "slope_cm-1_per_GPa": 4.8, "kinetic_energy_and_motion": "O 73%, Si 25%; shifts SiO₄ groups"}, {"frequency_cm-1": 281, "symmetry": "Au", "allowed_in": "infrared", "gruneisen_parameter": 0.61, "slope_cm-1_per_GPa": 1.6, "kinetic_energy_and_motion": "O 94%; turns SiO₄ groups"}, {"frequency_cm-1": 294, "symmetry": "Bg", "allowed_in": "Raman", "gruneisen_parameter": 1.02, "slope_cm-1_per_GPa": 2.8, "kinetic_energy_and_motion": "O 89%; turns SiO₄ groups"}, {"frequency_cm-1": 303, "symmetry": "Bu", "allowed_in": "infrared", "gruneisen_parameter": -1.14, "slope_cm-1_per_GPa": -3.3, "kinetic_energy_and_motion": "O 87%; stretches Lu–O"}, {"frequency_cm-1": 303, "symmetry": "Ag", "allowed_in": "Raman", "gruneisen_parameter": -0.24, "slope_cm-1_per_GPa": -0.7, "kinetic_energy_and_motion": "O 85%; stretches Lu–O"}, {"frequency_cm-1": 304, "symmetry": "Bg", "allowed_in": "Raman", "gruneisen_parameter": 0.4, "slope_cm-1_per_GPa": 1.1, "kinetic_energy_and_motion": "O 76%, Si 17%; stretches Lu–O"}, {"frequency_cm-1": 315, "symmetry": "Au", "allowed_in": "infrared", "gruneisen_parameter": 0.74, "slope_cm-1_per_GPa": 2.2, "kinetic_energy_and_motion": "O 81%; stretches Lu–O"}, {"frequency_cm-1": 323, "symmetry": "Bu", "allowed_in": "infrared", "gruneisen_parameter": 0.06, "slope_cm-1_per_GPa": 0.2, "kinetic_energy_and_motion": "O 91%; turns SiO₄ groups"}, {"frequency_cm-1": 329, "symmetry": "Ag", "allowed_in": "Raman", "gruneisen_parameter": 0.86, "slope_cm-1_per_GPa": 2.7, "kinetic_energy_and_motion": "O 84%; stretches Lu–O"}, {"frequency_cm-1": 353, "symmetry": "Ag", "allowed_in": "Raman", "gruneisen_parameter": 0.16, "slope_cm-1_per_GPa": 0.5, "kinetic_energy_and_motion": "O 91%"}, {"frequency_cm-1": 358, "symmetry": "Bu", "allowed_in": "infrared", "gruneisen_parameter": 1.29, "slope_cm-1_per_GPa": 4.3, "kinetic_energy_and_motion": "O 94%; bends SiO₄ groups"}, {"frequency_cm-1": 359, "symmetry": "Au", "allowed_in": "infrared", "gruneisen_parameter": null, "slope_cm-1_per_GPa": null, "kinetic_energy_and_motion": "O 96%; stretches Lu–O"}, {"frequency_cm-1": 375, "symmetry": "Bg", "allowed_in": "Raman", "gruneisen_parameter": 0.87, "slope_cm-1_per_GPa": 3.1, "kinetic_energy_and_motion": "O 89%; stretches Lu–O"}, {"frequency_cm-1": 391, "symmetry": "Ag", "allowed_in": "Raman", "gruneisen_parameter": 0.9, "slope_cm-1_per_GPa": 3.3, "kinetic_energy_and_motion": "O 92%; stretches Lu–O"}, {"frequency_cm-1": 396, "symmetry": "Bg", "allowed_in": "Raman", "gruneisen_parameter": -0.01, "slope_cm-1_per_GPa": 0.0, "kinetic_energy_and_motion": "O 98%; stretches Lu–O"}, {"frequency_cm-1": 397, "symmetry": "Bu", "allowed_in": "infrared", "gruneisen_parameter": 0.04, "slope_cm-1_per_GPa": 0.1, "kinetic_energy_and_motion": "O 84%; stretches Lu–O"}, {"frequency_cm-1": 409, "symmetry": "Au", "allowed_in": "infrared", "gruneisen_parameter": 0.66, "slope_cm-1_per_GPa": 2.6, "kinetic_energy_and_motion": "O 92%; stretches Lu–O"}, {"frequency_cm-1": 424, "symmetry": "Ag", "allowed_in": "Raman", "gruneisen_parameter": 0.42, "slope_cm-1_per_GPa": 1.7, "kinetic_energy_and_motion": "O 96%; bends SiO₄ groups"}, {"frequency_cm-1": 441, "symmetry": "Au", "allowed_in": "infrared", "gruneisen_parameter": 0.39, "slope_cm-1_per_GPa": 1.6, "kinetic_energy_and_motion": "O 91%; bends SiO₄ groups"}, {"frequency_cm-1": 447, "symmetry": "Bu", "allowed_in": "infrared", "gruneisen_parameter": 0.58, "slope_cm-1_per_GPa": 2.4, "kinetic_energy_and_motion": "O 86%; bends SiO₄ groups"}, {"frequency_cm-1": 453, "symmetry": "Bg", "allowed_in": "Raman", "gruneisen_parameter": 0.38, "slope_cm-1_per_GPa": 1.6, "kinetic_energy_and_motion": "O 97%; bends SiO₄ groups"}, {"frequency_cm-1": 458, "symmetry": "Ag", "allowed_in": "Raman", "gruneisen_parameter": 0.07, "slope_cm-1_per_GPa": 0.3, "kinetic_energy_and_motion": "O 77%, Si 22%; bends SiO₄ groups"}, {"frequency_cm-1": 465, "symmetry": "Bu", "allowed_in": "infrared", "gruneisen_parameter": 0.3, "slope_cm-1_per_GPa": 1.3, "kinetic_energy_and_motion": "O 78%, Si 21%; bends SiO₄ groups"}, {"frequency_cm-1": 470, "symmetry": "Ag", "allowed_in": "Raman", "gruneisen_parameter": 0.46, "slope_cm-1_per_GPa": 2.0, "kinetic_energy_and_motion": "O 94%; stretches Lu–O"}, {"frequency_cm-1": 478, "symmetry": "Au", "allowed_in": "infrared", "gruneisen_parameter": 0.44, "slope_cm-1_per_GPa": 2.0, "kinetic_energy_and_motion": "O 92%; bends SiO₄ groups"}, {"frequency_cm-1": 483, "symmetry": "Bu", "allowed_in": "infrared", "gruneisen_parameter": 0.76, "slope_cm-1_per_GPa": 3.5, "kinetic_energy_and_motion": "O 90%; stretches Lu–O"}, {"frequency_cm-1": 484, "symmetry": "Bg", "allowed_in": "Raman", "gruneisen_parameter": 0.71, "slope_cm-1_per_GPa": 3.3, "kinetic_energy_and_motion": "O 93%; stretches Lu–O"}, {"frequency_cm-1": 497, "symmetry": "Au", "allowed_in": "infrared", "gruneisen_parameter": 0.42, "slope_cm-1_per_GPa": 2.0, "kinetic_energy_and_motion": "O 77%, Si 23%; bends SiO₄ groups"}, {"frequency_cm-1": 510, "symmetry": "Bg", "allowed_in": "Raman", "gruneisen_parameter": 0.25, "slope_cm-1_per_GPa": 1.2, "kinetic_energy_and_motion": "O 78%, Si 20%; bends SiO₄ groups"}, {"frequency_cm-1": 510, "symmetry": "Au", "allowed_in": "infrared", "gruneisen_parameter": -0.03, "slope_cm-1_per_GPa": -0.1, "kinetic_energy_and_motion": "O 75%, Si 23%; bends SiO₄ groups"}, {"frequency_cm-1": 511, "symmetry": "Bu", "allowed_in": "infrared", "gruneisen_parameter": 0.45, "slope_cm-1_per_GPa": 2.2, "kinetic_energy_and_motion": "O 83%, Si 16%; bends SiO₄ groups"}, {"frequency_cm-1": 536, "symmetry": "Bg", "allowed_in": "Raman", "gruneisen_parameter": 0.31, "slope_cm-1_per_GPa": 1.6, "kinetic_energy_and_motion": "O 73%, Si 26%; bends SiO₄ groups"}, {"frequency_cm-1": 541, "symmetry": "Ag", "allowed_in": "Raman", "gruneisen_parameter": null, "slope_cm-1_per_GPa": null, "kinetic_energy_and_motion": "O 89%; stretches Lu–O"}, {"frequency_cm-1": 551, "symmetry": "Bu", "allowed_in": "infrared", "gruneisen_parameter": 0.42, "slope_cm-1_per_GPa": 2.2, "kinetic_energy_and_motion": "O 83%; stretches Lu–O"}, {"frequency_cm-1": 554, "symmetry": "Ag", "allowed_in": "Raman", "gruneisen_parameter": 0.51, "slope_cm-1_per_GPa": 2.7, "kinetic_energy_and_motion": "O 81%, Si 18%; bends SiO₄ groups"}, {"frequency_cm-1": 566, "symmetry": "Bg", "allowed_in": "Raman", "gruneisen_parameter": 0.4, "slope_cm-1_per_GPa": 2.2, "kinetic_energy_and_motion": "O 77%, Si 22%; bends SiO₄ groups"}, {"frequency_cm-1": 571, "symmetry": "Au", "allowed_in": "infrared", "gruneisen_parameter": 0.34, "slope_cm-1_per_GPa": 1.9, "kinetic_energy_and_motion": "O 76%, Si 24%; bends SiO₄ groups"}, {"frequency_cm-1": 577, "symmetry": "Ag", "allowed_in": "Raman", "gruneisen_parameter": 0.42, "slope_cm-1_per_GPa": 2.3, "kinetic_energy_and_motion": "O 85%, Si 15%; bends SiO₄ groups"}, {"frequency_cm-1": 582, "symmetry": "Bu", "allowed_in": "infrared", "gruneisen_parameter": 0.49, "slope_cm-1_per_GPa": 2.7, "kinetic_energy_and_motion": "O 84%, Si 16%; bends SiO₄ groups"}, {"frequency_cm-1": 583, "symmetry": "Au", "allowed_in": "infrared", "gruneisen_parameter": 0.55, "slope_cm-1_per_GPa": 3.0, "kinetic_energy_and_motion": "O 94%; stretches Lu–O"}, {"frequency_cm-1": 608, "symmetry": "Bg", "allowed_in": "Raman", "gruneisen_parameter": 0.43, "slope_cm-1_per_GPa": 2.5, "kinetic_energy_and_motion": "O 90%; stretches Lu–O"}, {"frequency_cm-1": 816, "symmetry": "Au", "allowed_in": "infrared", "gruneisen_parameter": 0.68, "slope_cm-1_per_GPa": 5.2, "kinetic_energy_and_motion": "O 71%, Si 29%; stretches Si–O antisymmetrically"}, {"frequency_cm-1": 824, "symmetry": "Bu", "allowed_in": "infrared", "gruneisen_parameter": 0.76, "slope_cm-1_per_GPa": 5.9, "kinetic_energy_and_motion": "O 70%, Si 30%; stretches Si–O antisymmetrically"}, {"frequency_cm-1": 833, "symmetry": "Ag", "allowed_in": "Raman", "gruneisen_parameter": 0.89, "slope_cm-1_per_GPa": 7.0, "kinetic_energy_and_motion": "O 67%, Si 32%; stretches Si–O antisymmetrically"}, {"frequency_cm-1": 834, "symmetry": "Bg", "allowed_in": "Raman", "gruneisen_parameter": 0.75, "slope_cm-1_per_GPa": 5.9, "kinetic_energy_and_motion": "O 68%, Si 32%; stretches Si–O antisymmetrically"}, {"frequency_cm-1": 859, "symmetry": "Bu", "allowed_in": "infrared", "gruneisen_parameter": 0.89, "slope_cm-1_per_GPa": 7.2, "kinetic_energy_and_motion": "O 79%, Si 21%; stretches Si–O"}, {"frequency_cm-1": 868, "symmetry": "Ag", "allowed_in": "Raman", "gruneisen_parameter": 0.85, "slope_cm-1_per_GPa": 7.0, "kinetic_energy_and_motion": "O 88%; stretches Si–O"}, {"frequency_cm-1": 872, "symmetry": "Bg", "allowed_in": "Raman", "gruneisen_parameter": 0.87, "slope_cm-1_per_GPa": 7.2, "kinetic_energy_and_motion": "O 88%; stretches Si–O"}, {"frequency_cm-1": 875, "symmetry": "Au", "allowed_in": "infrared", "gruneisen_parameter": 0.94, "slope_cm-1_per_GPa": 7.7, "kinetic_energy_and_motion": "O 86%; stretches Si–O"}, {"frequency_cm-1": 916, "symmetry": "Bg", "allowed_in": "Raman", "gruneisen_parameter": 0.67, "slope_cm-1_per_GPa": 5.8, "kinetic_energy_and_motion": "O 69%, Si 31%; stretches Si–O antisymmetrically"}, {"frequency_cm-1": 919, "symmetry": "Bu", "allowed_in": "infrared", "gruneisen_parameter": 0.94, "slope_cm-1_per_GPa": 8.1, "kinetic_energy_and_motion": "O 75%, Si 25%; stretches Si–O"}, {"frequency_cm-1": 928, "symmetry": "Au", "allowed_in": "infrared", "gruneisen_parameter": 0.81, "slope_cm-1_per_GPa": 7.1, "kinetic_energy_and_motion": "O 70%, Si 30%; stretches Si–O antisymmetrically"}, {"frequency_cm-1": 966, "symmetry": "Ag", "allowed_in": "Raman", "gruneisen_parameter": 0.58, "slope_cm-1_per_GPa": 5.3, "kinetic_energy_and_motion": "O 69%, Si 31%; stretches Si–O antisymmetrically"}, {"frequency_cm-1": 971, "symmetry": "Au", "allowed_in": "infrared", "gruneisen_parameter": 1.07, "slope_cm-1_per_GPa": 9.8, "kinetic_energy_and_motion": "O 55%, Si 45%; stretches Si–O antisymmetrically"}, {"frequency_cm-1": 978, "symmetry": "Ag", "allowed_in": "Raman", "gruneisen_parameter": 1.18, "slope_cm-1_per_GPa": 10.9, "kinetic_energy_and_motion": "O 57%, Si 43%; stretches Si–O antisymmetrically"}, {"frequency_cm-1": 1007, "symmetry": "Bu", "allowed_in": "infrared", "gruneisen_parameter": 1.01, "slope_cm-1_per_GPa": 9.6, "kinetic_energy_and_motion": "O 59%, Si 41%; stretches Si–O antisymmetrically"}, {"frequency_cm-1": 1012, "symmetry": "Bg", "allowed_in": "Raman", "gruneisen_parameter": 1.2, "slope_cm-1_per_GPa": 11.5, "kinetic_energy_and_motion": "O 59%, Si 40%; stretches Si–O antisymmetrically"}], "bulk_modulus_GPa": 106, "percent_change_of_axes_for_1_percent_of_volume": {"a": 0.42, "b": -0.04, "c": 0.42}}, "measured": ["Measured on Lu2SiO5 (C2/c): bulk modulus 113 GPa (polycrystal, 295 K, impulse excitation).", "Measured on Lu2SiO5 (C2/c): bulk modulus 135 GPa."], "structure": {"cell": {"a": 9.044, "b": 6.636, "c": 6.609, "beta": 101.55}, "sites": [["Lu", "4e", 0.0328, 0.1187, 0.2296], ["Lu", "4e", 0.3557, 0.141, 0.0082], ["Si", "4e", 0.2978, 0.5966, 0.0002], ["O", "4e", 0.1081, 0.1216, 0.925], ["O", "4e", 0.1152, 0.6455, 0.9769], ["O", "4e", 0.2884, 0.0599, 0.3023], ["O", "4e", 0.3565, 0.0632, 0.6842], ["O", "4e", 0.3993, 0.704, 0.5031]], "relaxed_in": "r²SCAN", "starting_structure": "a measured one from the Crystallography Open Database"}, "ground_state": {"method": "r²SCAN", "program": "dft", "energy_above_hull_meV_per_atom": 19, "magnetic_order": "none"}, "notes_on_the_results": {"notes": ["The lines at 68, 75, 81, 191, 359 and 541 cm⁻¹ move too unevenly on the two sides to have a single slope. Squeezing and stretching give Grüneisen parameters of 4.01 and 1.37 at 68 cm⁻¹; 4.46 and 2.10 at 75 cm⁻¹; 3.45 and 1.50 at 81 cm⁻¹; 3.21 and 1.66 at 191 cm⁻¹; 0.11 and −0.34 at 359 cm⁻¹; 0.51 and 0.93 at 541 cm⁻¹. Any other figure for such a line is the mean of the two sides', and counts as no value.", "A separate calculation of its harmonic spectrum, by frozen waves, found no imaginary mode at its own wavevectors.", "The remaining notes are on the crystal's structure and ground state.", "The crystal lies 19 meV per atom above another structure of this formula, a measured one (COD 2300211) in space group C2/c."]}, "run_times": {"this_property": ["r²SCAN relaxation in a fixed cell, 9 runs (32 atoms, 96 k-points): from 35 s (4 steps) to 63 s (6 steps) on 16 vCPUs (AMD EPYC), summing to 7.5 min.", "r²SCAN DFPT Γ-point phonons with their ground state, 3 runs (32 atoms, 24 k-points): 70 to 81 s each on 16 vCPUs (AMD EPYC), summing to 3.8 min.", "Together these used 3.0 vCPU-hours."]}}